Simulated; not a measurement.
{"formula": "CrZr2S4", "space_group": "C2/m", "property": "magnetic ground state among collinear orders", "method": {"name": "r²SCAN", "program": "dft", "known_error": "On metals of V to Ni other than oxides and halides in our tests, it told rightly whether a magnet has a net moment or is an antiferromagnet in 82 of 96, made strong magnets' net moments 14% too large on average, and gave moments to 13 of 22 that have no magnetic order. Its competing phases and elements may have used one too. Put on one zero, their energies agreed within 0.13 meV per atom in nine of ten, but about one magnetic run in fifty ended in another state."}, "notes": ["The moments are spins alone, and a site's is that within a sphere whose radius is about 0.4 of its atom's shortest bond.", "Without a U, r²SCAN can turn an insulating sulfide or selenide with moments into a metal, as r²SCAN did GaV₄S₈ in our tests, though most such metals had no gap in HSE06 either.", "r²SCAN can give a metal moments that are too large, or that the real one lacks, and can choose the wrong order.", "r²SCAN puts the magnetic metals Cr, Fe and Co too low in energy beside many of their compounds, so this crystal's energy above the hull may be too high."], "caution": "Some of these results are doubtful; see the notes after them.", "values": {"magnetic_order": "antiferromagnetic", "kind_of_order_is_decided_in_this_method": true, "net_moment_μB_per_formula_unit": 0.0, "site_moments_μB": {"Cr": [3.32, -3.32], "Zr": [0.08, -0.08]}, "list_of_orders": [{"order": "the ground state's order (spins opposed in none of the Cr–Cr pairs at 3.58 Å, none at 6.22 Å and all at 7.05 Å)", "energy_meV_per_magnetic_atom": -43}, {"order": "spins opposed in none of the Cr–Cr pairs at 3.58 Å, all at 6.22 Å and half at 7.05 Å", "energy_meV_per_magnetic_atom": -13.0}, {"order": "parallel spins", "energy_meV_per_magnetic_atom": 0}, {"order": "spins opposed in half of the Cr–Cr pairs at 3.58 Å, half at 6.22 Å and half at 7.05 Å", "energy_meV_per_magnetic_atom": 26}, {"order": "spins opposed in all of the Cr–Cr pairs at 3.58 Å, all at 6.22 Å and half at 7.05 Å", "energy_meV_per_magnetic_atom": 41}]}, "structure": {"cell": {"a": 13.616, "b": 3.583, "c": 6.215, "beta": 116.79}, "sites": [["Cr", "2a", 0, 0, 0], ["Zr", "4i", 0.2587, 0, 0.2553], ["S", "4i", 0.1198, 0, 0.7989], ["S", "4i", 0.3766, 0, 0.7178]], "relaxed_in": "r²SCAN", "starting_structure": "a calculated one from the Alexandria database"}, "ground_state": {"method": "r²SCAN", "program": "dft", "energy_above_hull_meV_per_atom": 8}, "notes_on_the_results": {"notes": ["By their coarse meshes of k-points, the list's energies can be several meV off.", "Spins are parallel out to 6.22 Å, and opposed in all of the Cr–Cr pairs at 7.04 Å and in all at 7.07 Å. The spins form alternating (100) layers, 6.1 Å apart.", "This is the lowest state found from seven collinear starts. The list's distances and energies, per Cr, are from rougher runs with fewer k-points, on the structure relaxed from parallel spins. With the two compared states relaxed and with the full k-points, this state lies 41 meV per Cr below parallel spins. The list leaves out further states, from +15.6 up."]}}